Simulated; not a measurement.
{"formula": "Ca2PtO4", "space_group": "Cmmm", "property": "phonon spectrum", "method": {"name": "harmonic phonons by finite displacements in r²SCAN", "program": "The DFT code for the forces and phonopy 4.13 for the interpolation, with our own scripts for the force constants and sums", "known_error": "In our tests of r²SCAN on insulators without moments, the highest optical frequency at Γ, without any longitudinal shift, was typically 1.3% from the measured one (91 crystals) and the entropy at 298 K 1.2% (62), with nine in ten within about 6 and 4%, but one soft polar mode was 30% too low."}, "notes": ["The force constants are from frozen waves at 8 distinct wavevectors, on a superlattice that is at least 12 Å across.", "The LO–TO splitting is from Born charges and ε∞ found by perturbation theory with r²SCAN.", "The optical frequencies at Γ are without the shift of the longitudinal modes.", "The sums over the modes are given whether or not the crystal survives to each temperature, and leave out anharmonicity and thermal expansion.", "An instability between the calculated wavevectors could be missed, as could a weak one to a uniform strain.", "The Debye temperature is that of a Debye spectrum with the same mean frequency, and can lie far from the usual one, which rests on the sound waves.", "The dispersion's lines are in the reciprocal axes of the conventional cell, and run from Γ up to the wave that doubles the primitive cell. A point with * is interpolated, which is least sure for the lowest branches, and can make a real mode imaginary. At ζ = 0 the longitudinal modes have their shift for that direction.", "Wavevectors q are in the reciprocal axes of the conventional cell. After ≡ comes the shortest equivalent one.", "The values leave out spin–orbit coupling.", "The remaining notes are on the crystal's structure and ground state.", "In our tests on compounds of Rh, Ir, Pd, Pt or Au with oxygen or a halogen, the gap in r²SCAN was typically 30 to 50% narrower than HSE06's, which may itself be too wide."], "caution": "The crystal's structure or ground state is in some doubt; see the notes after the results.", "structure": {"cell": {"a": 6.782, "b": 9.212, "c": 3.229}, "sites": [["Ca", "4e", 0.25, 0.25, 0], ["Pt", "2c", 0.5, 0, 0.5], ["O", "4g", 0.3115, 0, 0], ["O", "4j", 0, 0.2759, 0.5]], "relaxed_in": "r²SCAN", "starting_structure": "a calculated one, made by putting other elements into a structure from the Materials Project or the Crystallography Open Database and relaxing it with the learned potential PET-OMat"}, "values": {"has_imaginary_modes": false, "highest_frequency_cm-1": 608, "optical_frequencies_at_gamma_cm-1": [121, 140, 177, 213, 244, 303, 358, 376, 392, 392, 458, 469, 487, 495, 503, 504, 530, 544], "highest_longitudinal_frequency_at_gamma_cm-1": 608, "frequencies_at_zone_boundary_cm-1": {"q = (1, 0, 0) ≡ (0, 1, 0)": [21, 82, 92, 94, 129, 165, 178, 278, 342, 360, 362, 396, 428, 458, 459, 468, 502, 526, 544, 547, 554], "q = (1/2, 1/2, 0)": [60, 65, 107, 143, 158, 182, 200, 256, 267, 359, 376, 394, 428, 457, 468, 503, 507, 507, 511, 554, 578], "q = (1, 0, 1/2)": [101, 139, 145, 193, 196, 229, 270, 297, 311, 359, 381, 413, 434, 442, 444, 474, 475, 499, 504, 538, 539], "q = (0, 0, 1/2)": [123, 143, 151, 156, 240, 249, 253, 257, 345, 371, 380, 399, 442, 443, 446, 464, 485, 488, 506, 533, 552], "q = (1/2, 1/2, 1/2)": [141, 156, 159, 159, 216, 238, 269, 290, 296, 375, 378, 407, 439, 445, 457, 474, 478, 485, 505, 534, 540]}, "dispersion_cm-1": {"(ζ, 0, 0)": {"ζ = 0": [0, 0, 0, 136, 140, 177, 213, 259, 303, 358, 376, 392, 458, 469, 472, 487, 495, 503, 504, 544, 583], "ζ = 1/4*": [34, 36, 58, 145, 164, 168, 202, 267, 280, 357, 375, 392, 456, 459, 476, 479, 504, 505, 514, 544, 578], "ζ = 1/2*": [62, 67, 84, 142, 159, 168, 221, 231, 294, 357, 370, 391, 449, 455, 469, 481, 505, 509, 529, 546, 567], "ζ = 3/4*": [77, 81, 92, 110, 119, 172, 187, 263, 337, 355, 359, 394, 437, 457, 460, 477, 504, 519, 541, 549, 554], "ζ = 1": [21, 82, 92, 94, 129, 165, 178, 278, 342, 360, 362, 396, 428, 458, 459, 468, 502, 526, 544, 547, 554]}, "(0, ζ, 0)": {"ζ = 0": [0, 0, 0, 121, 140, 177, 222, 244, 346, 358, 376, 392, 393, 458, 469, 487, 503, 504, 530, 544, 608], "ζ = 1/4*": [27, 31, 52, 113, 134, 177, 229, 233, 346, 359, 367, 394, 402, 458, 467, 487, 503, 504, 531, 546, 604], "ζ = 1/2*": [48, 55, 94, 94, 120, 178, 206, 248, 350, 356, 360, 396, 414, 458, 463, 483, 503, 508, 536, 550, 588], "ζ = 3/4*": [42, 73, 87, 104, 120, 178, 178, 269, 346, 357, 360, 396, 424, 458, 460, 474, 502, 517, 542, 551, 566], "ζ = 1": [21, 82, 92, 94, 129, 165, 178, 278, 342, 360, 362, 396, 428, 458, 459, 468, 502, 526, 544, 547, 554]}, "(0, 0, ζ)": {"ζ = 0": [0, 0, 0, 121, 157, 177, 213, 244, 303, 358, 376, 393, 405, 469, 487, 495, 503, 504, 530, 544, 600], "ζ = 1/8*": [31, 31, 88, 125, 188, 197, 207, 240, 295, 362, 381, 395, 422, 465, 480, 493, 494, 504, 523, 543, 595], "ζ = 1/4*": [62, 85, 135, 163, 193, 232, 236, 256, 277, 371, 386, 398, 453, 455, 460, 474, 487, 504, 510, 544, 579], "ζ = 3/8*": [96, 136, 142, 172, 223, 239, 254, 260, 319, 373, 381, 399, 436, 446, 473, 475, 476, 482, 506, 543, 557], "ζ = 1/2": [123, 143, 151, 156, 240, 249, 253, 257, 345, 371, 380, 399, 442, 443, 446, 464, 485, 488, 506, 533, 552]}}, "density_of_states": {"bin_width_cm-1": 40, "percent_of_modes": [0, 3, 6, 8, 7, 8, 6, 4, 2, 9, 8, 15, 13, 8, 3, 0]}, "mean_frequency_cm-1": 346, "mean_frequency_by_element_cm-1": {"Ca": 233, "Pt": 184, "O": 442}, "debye_temperature_of_the_mean_frequency_K": 663, "widest_gap_cm-1": 0, "zero_point_energy_meV_per_atom": 64.3, "vibrational_free_energy_meV_per_atom": {"50 K": 64, "100 K": 63, "200 K": 54, "298 K": 39, "600 K": -46, "1000 K": -214}, "vibrational_entropy_J_per_K_mol_atoms": {"50 K": 1.1, "100 K": 4.2, "200 K": 11.8, "298 K": 18.8, "600 K": 34.0, "1000 K": 46.2}, "isochoric_heat_capacity_J_per_K_mol_atoms": {"50 K": 2.5, "100 K": 7.1, "200 K": 15.2, "298 K": 19.4, "600 K": 23.3, "1000 K": 24.3}, "isochoric_specific_heat_at_298_K_J_per_g_K": 0.401, "mean_on_site_force_constant_N_per_m": {"Ca": 147, "Pt": 596, "O": 194}, "rms_displacement_along_one_axis_at_298_K_Å": {"Ca": 0.081, "Pt": 0.059, "O": 0.077}, "rms_displacement_along_one_axis_at_0_K_Å": {"Ca": 0.047, "Pt": 0.026, "O": 0.053}, "rms_displacement_by_axis_at_298_K_Å": {"Ca": {"a": 0.083, "b": 0.089, "c": 0.07}, "Pt": {"a": 0.068, "b": 0.059, "c": 0.05}, "O": {"a": 0.08, "b": 0.078, "c": 0.072}}}, "ground_state": {"method": "r²SCAN", "program": "dft", "energy_above_hull_meV_per_atom": 6, "magnetic_order": "none"}, "notes_on_the_results": {"notes": ["The zone's boundary is listed only where a wave doubles the cell. The softest mode there has 78% of its kinetic energy on Ca and 22% on O. Ca moves furthest.", "The spectrum has no gap wider than 6 cm⁻¹.", "The remaining notes are on the crystal's structure and ground state.", "The crystal lies 6 meV per atom above another structure of this formula, one from OQMD in space group Pbam."]}, "run_times": {"this_property": ["r²SCAN single point, 11 runs (7 atoms, 256 k-points): 8 to 22 s each on 4 vCPUs (Intel Xeon), summing to 2.8 min.", "r²SCAN single point, 39 runs: from 8 s (14 atoms, 128 k-points) to 30 s (28 atoms, 64 k-points) on 16 vCPUs, summing to 9.0 min.", "r²SCAN DFPT permittivity and Born charges with their ground state (7 atoms, 144 k-points, further k-points of its own for the field's response): 9 s on 16 vCPUs (AMD EPYC).", "phonopy, phonon spectrum and thermal properties from given force constants (7 atoms): 2 s on 4 vCPUs (AMD EPYC).", "phonopy, phonon density of states from given force constants (7 atoms): 2 s on 4 vCPUs (AMD EPYC).", "phonopy, phonon dispersion from given force constants (7 atoms): 2 s on 4 vCPUs (AMD EPYC).", "Together these used 2.6 vCPU-hours."]}}